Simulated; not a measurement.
{"formula": "Mg14NiMnO16", "space_group": "P4/mmm", "property": "magnetic ground state among collinear orders", "method": {"name": "r²SCAN+U (U = 2.4 eV on Ni and 1.7 eV on Mn)", "program": "dft", "known_error": "On oxides and halides with a U in our tests, it told rightly whether a magnet has a net moment or is an antiferromagnet in 158 of 184, missed measured ordered moments by 0.3 μB on average, and gave an order to 10 of 11 that really have none. Its competing phases and elements may have used one too. Put on one zero, their energies agreed within 0.13 meV per atom in nine of ten, but about one magnetic run in fifty ended in another state."}, "notes": ["The moments are spins alone, and a site's is that within a sphere whose radius is about 0.4 of its atom's shortest bond.", "A label such as O5 counts that element's sites, in the structure's order.", "In our tests on oxides, the gap in r²SCAN with a U missed measured ones by 0.5 eV on average, and was about as often too wide as too narrow."], "caution": "Some of these results are doubtful; see the notes after them.", "values": {"magnetic_order": "antiferromagnetic", "kind_of_order_is_decided_in_this_method": true, "net_moment_μB_per_formula_unit": 0.0, "site_moments_μB": {"Ni": [1.68, -1.68], "Mn": [4.14, -4.14], "O5": [0.04, -0.04], "O6": [0.04, -0.04]}, "list_of_orders": [{"order": "the ground state's order (spins opposed in all of the Ni–Ni pairs at 4.22 Å, all of the Mn–Mn pairs at 4.22 Å and all of the Mn–Ni pairs at 5.97 Å)", "energy_meV_per_magnetic_atom": -38}, {"order": "spins opposed in all of the Ni–Ni pairs at 4.22 Å, all of the Mn–Mn pairs at 4.22 Å and half of the Mn–Ni pairs at 5.97 Å", "energy_meV_per_magnetic_atom": -38}, {"order": "spins opposed in all of the Ni–Ni pairs at 4.22 Å, all of the Mn–Mn pairs at 4.22 Å and none of the Mn–Ni pairs at 5.97 Å", "energy_meV_per_magnetic_atom": -37}, {"order": "Mn opposed to Ni (spins opposed in none of the Ni–Ni pairs at 4.22 Å, none of the Mn–Mn pairs at 4.22 Å and all of the Mn–Ni pairs at 5.97 Å)", "energy_meV_per_magnetic_atom": -2.0}, {"order": "parallel spins", "energy_meV_per_magnetic_atom": 0}]}, "structure": {"cell": {"a": 8.443, "c": 4.223}, "sites": [["Mg", "2e", 0, 0.5, 0.5], ["Mg", "4k", 0.2483, 0.2483, 0.5], ["Mg", "4l", 0.2487, 0, 0], ["Mg", "4n", 0.2476, 0.5, 0], ["Ni", "1b", 0, 0, 0.5], ["Mn", "1d", 0.5, 0.5, 0.5], ["O", "1a", 0, 0, 0], ["O", "1c", 0.5, 0.5, 0], ["O", "2f", 0, 0.5, 0], ["O", "4j", 0.2499, 0.2499, 0], ["O", "4m", 0.2499, 0, 0.5], ["O", "4o", 0.2423, 0.5, 0.5]], "relaxed_in": "r²SCAN+U (U = 2.4 eV on Ni and 1.7 eV on Mn)", "starting_structure": "a calculated one from the Materials Project"}, "ground_state": {"method": "r²SCAN+U", "program": "dft", "energy_above_hull_meV_per_atom": 9}, "notes_on_the_results": {"notes": ["By their coarse meshes of k-points, the list's energies can be several meV off.", "The lowest calculated mixture of competing phases rests on the fitted energy of Ni, with which that metal's compounds are usually off by 0.1 eV for each of its atoms, and seldom by over 0.3. Alloys and other metal-rich compounds of Ni are left out in r²SCAN+U, and one of them might lower the mixture.", "Spins are opposed in all of the Mn–Mn pairs at 4.22 Å and in all of the Ni–Ni pairs at 4.22 Å. The pairs that O bridges at over 140° are Mn–O–Mn at 4.22 Å (180°), all opposed; and Ni–O–Ni at 4.22 Å (180°), all opposed.", "This is the lowest state found from eight collinear starts. The list's distances and energies, per Ni or Mn atom, are from rougher runs with fewer k-points, on the structure relaxed from parallel spins. With the full k-points, and relaxed only where that promised a gain, this state lies 38 meV per Ni or Mn atom below parallel spins. Relaxing this order promised next to no gain, so its structure is the one to which the parallel start relaxed. The list leaves out further states, from −24 up."]}}